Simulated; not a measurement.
{"property": "segregation of a dopant, solute or vacancy to a planar fault", "host": "Rh", "host_structure": "fcc", "fault": "coherent twin boundary on (1 1 1)", "guest": "Pt on a site of Rh", "series": ["Guests on sites of Rh at the coherent twin boundary on (1 1 1) in fcc Rh"], "definition": "A segregation energy is that of the cell with the guest at a site, less that with it at the reference, 8.8 Å from the fault's middle. A negative one means that the fault binds the guest.", "method": "r²SCAN, with plane waves and PAW, in a fixed periodic cell of 192 sites, in which the faults lie 18 Å apart and the guest 9.3 Å from its images. The learned potential PET-MAD, which knows no charge, relaxed 15 starts, with the guest or its neighbours pushed off each site. r²SCAN relaxed every atom, from each ideal site, keeping each start's symmetry. The plane waves faded out smoothly about a cutoff of 570 eV, with Gaussian smearing of 0.2 eV, and energies are taken to zero width. It was relaxed on 4×4×1 k-points, and its energy is on 7×7×2. The DFT code's search for lower electronic states ran on each final structure, on the coarser mesh, and included magnetic ones. PBEsol and RPBE repeated the main sites as single points on r²SCAN's structures, at 360 and 360 eV. The structures were scaled by 0.995 for PBEsol and 1.014 for RPBE, which brings the pure host to that functional's own volume. There is no spin–orbit coupling, and no vibration or temperature. Neighbours are listed out to 3.28 Å, or to 1.22 times the nearest one's distance if that is more.", "known_errors": "No segregation energy has been checked directly. The changes that they imply in an intrinsic fault's energy missed their check against four measured alloys of Cu and Ag, with 5 to 10% of solute: all fell, as measured, but the median error was 75% (8 mJ/m²), and the three of Cu fell too far. Wider or longer cells, or denser k-meshes, moved the energies of ten substitutional solutes in nonmagnetic elemental metals by 0.005 eV (5%) on average, and at most by 0.02. Larger cells weren't tried in compounds. A search with three times the starts and no symmetry changed one of 13 cases drawn at random, none of them an interstitial, by over 0.01 eV. That was Ni in TiN, by 0.06, which can leave its site in several directions. A metal's expansion is an estimate, corrected by the finer mesh's stress and a guessed stiffness, and can differ by 0.05 Å from its relaxed structure's.", "segregation_energy_on_the_site_nearest_the_fault's_middle_eV": {"r2SCAN": 0.019, "PBEsol": 0.023, "RPBE": 0.019}, "agreement": "The methods agree on the sign. They span 0.004, or 20% of their mean size.", "lowest_site_near_the_fault": {"height_ang": -4.39, "segregation_energy_eV": {"r2SCAN": 0.017, "PBEsol": 0.013, "RPBE": 0.013}}, "sites": [{"height_ang": 0.0, "segregation_energy_eV": {"r2SCAN": 0.019, "PBEsol": 0.023, "RPBE": 0.019}, "r2SCAN": {"without_the_guest": {"stacking": "hexagonal", "neighbours_ang": "6 Rh at 2.688, 6 Rh at 2.693", "bader_charge_e": -0.01}, "neighbours_ang": "6 Rh at 2.703, 6 Rh at 2.715", "move_off_the_site_ang": 0.0, "bader_charge_e": -0.33, "segregation_on_the_coarser_mesh_eV": 0.022}}, {"height_ang": -2.2, "segregation_energy_eV": {"r2SCAN": 0.022, "PBEsol": 0.019, "RPBE": 0.017}, "r2SCAN": {"without_the_guest": {"stacking": "cubic", "neighbours_ang": "3 Rh at 2.682, 6 Rh at 2.688, 3 Rh at 2.693", "bader_charge_e": 0.01}, "neighbours_ang": "3 Rh at 2.700, 6 Rh at 2.705, 3 Rh at 2.712", "move_off_the_site_ang": 0.0, "bader_charge_e": -0.31, "segregation_on_the_coarser_mesh_eV": 0.024}}, {"height_ang": -4.39, "segregation_energy_eV": {"r2SCAN": 0.017, "PBEsol": 0.013, "RPBE": 0.013}, "r2SCAN": {"without_the_guest": {"stacking": "cubic", "neighbours_ang": "3 Rh at 2.682, 9 Rh at 2.688", "bader_charge_e": 0.0}, "neighbours_ang": "9 Rh at 2.704, 3 Rh at 2.708", "move_off_the_site_ang": 0.0, "bader_charge_e": -0.32, "segregation_on_the_coarser_mesh_eV": 0.017}}, {"height_ang": -6.58, "segregation_energy_eV": {"r2SCAN": 0.001}, "r2SCAN": {"without_the_guest": {"stacking": "cubic", "neighbours_ang": "12 Rh at 2.688", "bader_charge_e": 0.0}, "neighbours_ang": "9 Rh at 2.706, 3 Rh at 2.710", "move_off_the_site_ang": 0.0, "bader_charge_e": -0.32, "segregation_on_the_coarser_mesh_eV": 0.002}}, {"height_ang": -8.78, "role": "the reference", "stands_at_eV": 0.0, "r2SCAN": {"without_the_guest": {"stacking": "cubic", "neighbours_ang": "12 Rh at 2.688", "bader_charge_e": 0.0}, "neighbours_ang": "12 Rh at 2.706", "move_off_the_site_ang": 0.0, "bader_charge_e": -0.32}}], "change_in_the_fault's_energy_for_each_percent_of_those_sites_mJ_per_m2": {"about": "It's an estimate for dilute guests spread at random, with no segregation. One part sums the energies on the 5 atomic planes of Rh nearest the fault, and is uncertain by about 0.6, from the reference alone. The other is from the fault's own stress, as each per cent changes the lattice by +0.038%, taken as alike along all axes.", "r2SCAN": 2.2, "its_parts": {"from_the_sites": 2.5, "from_the_lattice": -0.3}}, "relaxation_volume_at_the_reference_from_the_cell's_pressure_r2SCAN_ang3": 1.6, "clean_fault_r2SCAN": {"energy_mJ_per_m2": 118, "expansion_along_the_normal_ang": 0.0, "volume_for_each_site_ang3": 13.73}, "perfect_crystal_r2SCAN": {"space_group": "Fm-3m (225)", "unstrained_cell_to_which_the_indices_refer": {"a_ang": 3.801, "b_ang": 3.801, "c_ang": 3.801, "alpha": 90.0, "beta": 90.0, "gamma": 90.0}, "bulk_modulus_at_fixed_shape_and_sites_GPa": 281}, "structures_r2SCAN": {"about": "The atoms are those nearest the guest, in Å from it, with z along the fault's normal.", "cell_ang": [[8.063, -4.655, 0.0], [0.0, 9.311, 0.0], [0.0, 0.0, 35.118]], "at_a_height_of_0.0_ang": ["Pt 0.000 0.000 0.000", "Rh 1.351 2.341 0.000", "Rh 2.703 -0.001 0.000", "Rh -1.352 -2.340 0.000", "Rh 1.352 -2.340 0.000", "Rh -2.703 -0.001 0.000", "Rh -1.351 2.341 0.000", "Rh -1.353 0.781 -2.220", "Rh -1.353 0.781 2.220", "Rh 0.000 -1.563 -2.220", "Rh 0.000 -1.563 2.220", "Rh 1.353 0.781 -2.220", "Rh 1.353 0.781 2.220", "Rh -2.688 -1.552 -2.205", "Rh -2.688 -1.552 2.205", "Rh 2.688 -1.552 -2.205", "Rh 2.688 -1.552 2.205", "Rh 0.000 3.104 -2.205", "Rh 0.000 3.104 2.205", "Rh -4.032 -2.328 0.000", "Rh 0.000 4.655 0.000", "Rh 4.032 -2.328 0.000", "Rh -1.345 -0.776 -4.395", "Rh -1.345 -0.776 4.395", "Rh 0.000 1.553 -4.395", "Rh 0.000 1.553 4.395", "Rh 1.345 -0.776 -4.395", "Rh 1.345 -0.776 4.395", "Rh -2.690 3.105 -2.205", "Rh -2.690 3.105 2.205"], "at_the_reference": ["Pt 0.000 0.000 0.000", "Rh 1.352 2.342 0.000", "Rh 2.705 0.000 0.000", "Rh -1.352 -2.342 0.000", "Rh 1.352 -2.342 0.000", "Rh -2.705 0.000 0.000", "Rh -1.352 2.342 0.000", "Rh 1.353 0.781 -2.213", "Rh -1.353 -0.781 2.213", "Rh 1.353 -0.781 2.213", "Rh 0.000 -1.562 -2.213", "Rh 0.000 1.562 2.213", "Rh -1.353 0.781 -2.213", "Rh 2.688 1.552 2.199", "Rh -2.688 -1.552 -2.199", "Rh 0.000 -3.104 2.199", "Rh 2.688 -1.552 -2.199", "Rh -2.688 1.552 2.199", "Rh 0.000 3.104 -2.199", "Rh 4.032 2.328 0.000", "Rh 0.000 4.655 0.000", "Rh 4.032 -2.328 0.000", "Rh 2.690 -3.105 2.199", "Rh 1.344 -3.882 -2.199", "Rh -1.344 3.882 2.199", "Rh -2.690 3.105 -2.199", "Rh 1.345 0.776 4.398", "Rh -1.345 -0.776 -4.398", "Rh 0.000 -1.553 4.398", "Rh 1.345 -0.776 -4.398"]}, "run_times": ["r²SCAN relaxation of the perfect crystal, in the DFT code (1 atoms): 13 s on 8 vCPUs (AMD EPYC).", "r²SCAN relaxation of a fault, with single points of it and of the perfect crystal, in the DFT code (16 atoms): 461 s on 16 vCPUs (AMD EPYC).", "a search of a guest's sites and forms on the learned potential PET-MAD (192 atoms): 70 s on 16 vCPUs (AMD EPYC).", "r²SCAN runs of the wide cell without a guest, in the DFT code, 2 runs (192 atoms): 124 to 958 s each on 16 vCPUs (AMD EPYC).", "r²SCAN relaxation and single point of a guest at one site, in the DFT code, 5 runs (192 atoms): 2,096 to 7,309 s each on 32 vCPUs (AMD EPYC, Intel Xeon).", "PBEsol search for the perfect crystal's volume, in the DFT code (1 atoms): 7 s on 8 vCPUs (AMD EPYC).", "PBEsol single points on r²SCAN's structures, in the DFT code, 4 runs (192 atoms): 1,246 to 3,033 s each on 16 vCPUs (AMD EPYC 9755, Intel Xeon).", "RPBE search for the perfect crystal's volume, in the DFT code (1 atoms): 8 s on 8 vCPUs (AMD EPYC).", "RPBE single points on r²SCAN's structures, in the DFT code, 4 runs (192 atoms): 1,225 to 2,119 s each on 16 vCPUs (AMD EPYC, Intel Xeon, Intel Xeon Platinum 8488C)."]}